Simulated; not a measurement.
{"formula": "ZnSn2O5", "space_group": "Cmcm", "property": "Seebeck coefficient against doping and temperature", "of": {"carriers": "holes"}, "method": {"name": "Boltzmann equation at a constant relaxation time, on r²SCAN's bands with spin–orbit coupling", "program": "The DFT code and BoltzTraP2 26.3.1", "known_error": "In our only tests with gaps over 1 eV in r²SCAN, on three oxides and TiCoSb, whose gaps reach 2.2 eV, it fell short of all 14 measured coefficients, typically by a third. Our checks add no k-points between the lines that a note describes, so a value can occasionally be off by several times what they show, above all where many bands cross near an edge, as in a supercell."}, "notes": ["Each mass is that of one parabolic band with as many holes and the same conductivity or Seebeck coefficient.", "While one sign of carrier conducts, the coefficient depends on how the relaxation time changes with energy, and not on its length. The second set of values has scattering in proportion to the density of states, which in doped crystals missed measurements by more, nearly always falling short, and sometimes had the wrong sign.", "Doping only moves the Fermi level in the static crystal's bands, which is crude at 10²¹ per cm³. Phonon drag and polarons are left out, and whether the crystal can be so doped or so heated isn't calculated.", "The remaining notes are on the crystal's structure and ground state.", "The gap of an oxide of Zn, Cd, In or tetravalent Sn in r²SCAN is often half the real one."], "caution": "Some of these results are doubtful; see the notes after them.", "values": {"net_doping_per_cm3": [1e+18, 1e+19, 1e+20, 1e+21], "seebeck_coefficient_microvolt_per_K": {"300 K": [701, 503, 306, null], "600 K": [762, 563, 365, 167], "900 K": [789, 591, 392, 192]}, "seebeck_coefficient_with_scattering_by_density_of_states_microvolt_per_K": {"300 K": [677, 478, 284, null], "600 K": [763, 564, 367, 178], "900 K": [792, 605, 407, 211]}, "seebeck_coefficient_by_axis_microvolt_per_K": {"a": {"300 K": [null, null, null, null], "600 K": [null, null, null, null], "900 K": [null, null, null, null]}, "b": {"300 K": [672, 474, 276, 82], "600 K": [714, 516, 317, 110], "900 K": [729, 532, 333, 124]}, "c": {"300 K": [704, 505, 308, null], "600 K": [765, 566, 368, 170], "900 K": [792, 594, 395, 195]}}, "conductivity_over_relaxation_time_1e18_per_ohm_m_s": {"300 K": [null, null, null, 21], "600 K": [0.02, 0.2, 2.0, 20], "900 K": [0.019, 0.19, 1.9, 19]}, "conductivity_over_relaxation_time_by_axis_1e18_per_ohm_m_s": {"a": {"300 K": [null, null, null, null], "600 K": [null, null, null, null], "900 K": [null, null, null, null]}, "b": {"300 K": [0.0044, 0.044, 0.43, 3.4], "600 K": [0.0031, 0.031, 0.3, 2.5], "900 K": [0.0023, 0.023, 0.22, 1.8]}, "c": {"300 K": [0.059, 0.59, 5.9, 58], "600 K": [0.057, 0.57, 5.7, 56], "900 K": [0.055, 0.55, 5.5, 54]}}, "undoped_seebeck_coefficient_microvolt_per_K": {"900 K": -585}, "undoped_seebeck_coefficient_with_scattering_by_density_of_states_microvolt_per_K": {"900 K": -873}, "undoped_seebeck_coefficient_by_axis_microvolt_per_K": {"a": {"900 K": -923}, "b": {"900 K": -884}, "c": {"900 K": -190}}, "undoped_conductivity_over_relaxation_time_1e18_per_ohm_m_s": {"900 K": 0.0005}, "undoped_conductivity_over_relaxation_time_by_axis_1e18_per_ohm_m_s": {"a": {"900 K": 0.00042}, "b": {"900 K": 0.00042}, "c": {"900 K": 0.00067}}, "undoped_carriers_of_each_sign_per_cm3": {"900 K": 4200000000000000.0}, "fermi_level_below_the_valence_band_top_eV": {"300 K": [-0.15, -0.09, -0.03, 0.06], "600 K": [-0.35, -0.23, -0.11, 0.04], "900 K": [-0.56, -0.38, -0.2, 0.0]}, "conductivity_mass_in_electron_masses": {"300 K": [null, null, null, 1.4], "600 K": [1.4, 1.4, 1.4, 1.4], "900 K": [1.5, 1.5, 1.5, 1.5]}, "seebeck_mass_in_electron_masses": {"300 K": [5.0, 5.0, 5.0, null], "600 K": [4.0, 4.0, 4.0, 3.6], "900 K": [3.3, 3.3, 3.3, 3.0]}, "highest_power_factor_over_relaxation_time_1e10_W_per_m_K2_s": {"300 K": null, "600 K": 55, "900 K": 69}, "doping_at_that_power_factor_per_cm3": {"300 K": null, "600 K": 9e+20, "900 K": 1e+21}, "seebeck_coefficient_at_that_power_factor_microvolt_per_K": {"300 K": null, "600 K": 177, "900 K": 192}, "gap_of_these_bands_eV": 1.63}, "structure": {"cell": {"a": 3.937, "b": 10.326, "c": 10.28}, "sites": [["Zn", "4c", 0, 0.1823, 0.25], ["Sn", "8f", 0, 0.1368, 0.567], ["O", "4c", 0, 0.7752, 0.25], ["O", "8f", 0, 0.0513, 0.1135], ["O", "8f", 0, 0.3076, 0.06]], "relaxed_in": "r²SCAN", "starting_structure": "a calculated one from the Alexandria database"}, "ground_state": {"method": "r²SCAN", "program": "dft", "energy_above_hull_meV_per_atom": 85, "magnetic_order": "none"}, "notes_on_the_results": {"notes": ["The bands have a gap of 1.63 eV, against a gap of 1.63 eV without spin–orbit coupling.", "Within 0.3 eV of their top, the valence bands have maxima at the zone-boundary point k = (0, 1, 0) (one valley). Here k is in the reciprocal axes of the conventional cell. Valleys with a barrier of under 15 meV between them count as one. Where two bands cross, the interpolation can make the crossing look like a valley.", "The sums count the calculated bands' states within 1.2 eV of the band edges, with BoltzTraP2's limit on the Fermi function's argument (fd._FD_XMAX) set to 60. For the second set, our script finds the mean squared velocity at each energy in bins of 0.005 meV, on up to eight randomly shifted k-meshes.", "BoltzTraP2 interpolated the bands from 1,145 k-points that symmetry leaves distinct, and misses further points near the edges by about 1 meV. The crystal's lattice planes lie up to 10.3 Å apart, so each k-point near a band edge was put on a line of 12 across the zone, at right angles to those planes. As a check, the sums were repeated with lines of half as many, and with a Fourier series that is smoother from one line to the next, each time with other random shifts. That changes the given tables of Seebeck coefficients and conductivities by 5% or less, with a coefficient's size taken as at least 86 μV/K and at most 500. Any that it changes by over 5%, or doesn't give, is null, as is an axis's coefficient wherever its conductivity is. So is any mass or power factor that rests on one, or itself changes by over 10%, or whose best doping isn't settled.", "At 900 K and light doping, the undoped crystal's own electrons and holes shrink the second set's values. Those values then hang on the gap.", "The undoped values hang on the gap, and the coefficient above all on the assumption that electrons and holes have the same relaxation time. At 900 K they hold only for a perfect crystal, since a real one's defects can outnumber so few carriers. At 300 and 600 K so few carriers cross the gap that they aren't given.", "The values without an axis are for grains of all orientations side by side. It can conduct under 5% as well along a and along b as it does at best, so the coefficient there is of little use.", "The highest power factor is sought among the dopings of 10¹⁷ to 10²¹ per cm³ that give the coefficient the carriers' own sign, and leave the Fermi level within 0.5 eV of the gap. At 900 K it is still rising at one of those limits."]}, "run_times": {"this_property": ["r²SCAN+SOC single point with band energies, 3 runs (16 atoms, 48 k-points): from 17 s (bands at 40 k-points) to 53 s (bands at 251 k-points) on 16 vCPUs (AMD EPYC), summing to 1.9 min.", "r²SCAN+SOC single point with band energies, 3 runs (16 atoms, 48 k-points): from 50 s (bands at 229 k-points) to 2.0 min (bands at 228 k-points) on 16 vCPUs (Intel Xeon), summing to 4.2 min.", "BoltzTraP2, band interpolation and Boltzmann transport, 3 runs (16 atoms, 10 bands): from 14 s (1,145 irreducible k-points) to 26 s (1,018 irreducible k-points) on 4 vCPUs (AMD EPYC), summing to 66 s.", "BoltzTraP2, band interpolation and search for valleys (16 atoms, 10 bands, 466 irreducible k-points): 3 s on 4 vCPUs (AMD EPYC).", "Together these used 1.7 vCPU-hours."]}}